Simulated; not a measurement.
{"formula": "Cu2InRuO6", "space_group": "C2/c", "property": "altermagnetism and spin splitting", "method": {"name": "r²SCAN+U (U = 3 eV on Cu)", "program": "dft", "known_error": "Its classing of a given order agreed with a second analysis for all 137 antiferromagnets in our tests, so it is as sure as the calculated order and structure."}, "notes": ["These values belong to the calculated collinear order, which may well not be the real one, and another order would have others.", "In the calculated order, spins are parallel out to 3.21 Å, and opposed in all of the Cu–Ru pairs at 3.35 Å and in half at 3.45 Å. The real crystal's pattern can be another.", "The remaining notes are on the crystal's structure and ground state.", "r²SCAN+U can choose the wrong magnetic order, or give one to a crystal that really has none.", "Where Cu is beyond divalent, the gap and the moments can be false: r²SCAN with a U gave both to LaCuO₃, whose films are paramagnetic metals (Wang et al., arXiv:2504.07369, 2025)."], "caution": "The crystal's structure or ground state is in some doubt; see the notes after the results.", "values": {"is_altermagnet": false, "largest_spin_moment_within_a_sphere_μB": 1.3, "best_other_order_less_best_altermagnet_meV_per_magnetic_atom": -50}, "structure": {"cell": {"a": 9.834, "b": 8.85, "c": 5.488, "beta": 95.74}, "sites": [["Cu", "8f", 0.1949, 0.0942, 0.2706], ["In", "4e", 0, 0.4072, 0.25], ["Ru", "4e", 0, 0.7836, 0.25], ["O", "8f", 0.1063, 0.2393, 0.0645], ["O", "8f", 0.1089, 0.3988, 0.6162], ["O", "8f", 0.1233, 0.0855, 0.6279]], "relaxed_in": "r²SCAN+U (U = 3 eV on Cu)", "starting_structure": "a calculated one from the Alexandria database"}, "ground_state": {"method": "r²SCAN+U", "program": "dft", "energy_above_hull_meV_per_atom": 115, "magnetic_order": "antiferromagnetic"}, "notes_on_the_results": {"notes": ["It isn't an altermagnet, since a translation takes one spin's atoms to the other's, which makes the two spins' bands the same at every k-point. Of the orders that were searched, the best altermagnet lies 50 meV per Cu or Ru atom higher. That compares the best order of each sort on the structure and k-points of the search's rougher runs, and so leaves out what each gains by relaxing.", "The remaining notes are on the crystal's structure and ground state.", "The crystal has moments on Ru, which has no U, and in our tests on such compounds the gap in r²SCAN+U was typically a third of HSE06's.", "The ground state leaves out spin–orbit coupling, which is strong on Ru, and can change or remove the moments, and with them the order and any gap."]}}